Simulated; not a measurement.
{"formula": "Cs6Au2OCl2", "space_group": "C2/m", "property": "electric field gradients and quadrupole couplings", "method": {"name": "r²SCAN+rVV10", "program": "dft", "known_error": "These runs use's own PAW data, which differ from the ground state's."}, "notes": ["The gradients are for atoms at rest. Vzz is the tensor's principal value of largest size. A coupling is the size of eQVzz/h, for the isotope's tabulated quadrupole moment Q (Stone, IAEA, INDC(NDS)-0833, 2021). A site's number counts its element's sites in the structure's order.", "Spin–orbit coupling is left out, which can move the gradients at and beside Au. In our tests it moved some heavy elements' by next to nothing, and Bi's in Bi₂Se₃ by over half.", "The remaining notes are on the crystal's structure and ground state.", "In our tests on compounds of Rh, Ir, Pd, Pt or Au with oxygen or a halogen, the gap in r²SCAN+rVV10 was typically 30 to 50% narrower than HSE06's, which may itself be too wide."], "caution": "Some of these results are doubtful; see the notes after them.", "values": {"sites": {"Cs1": {"Vzz_1e21_V_per_m2": -2.51, "asymmetry": 0.65, "isotope": "133Cs", "quadrupole_coupling_size_MHz": 0.208, "highest_NQR_line_MHz": 0.043}, "Cs2": {"Vzz_1e21_V_per_m2": -10.6, "asymmetry": 0.85, "isotope": "133Cs", "quadrupole_coupling_size_MHz": 0.883, "highest_NQR_line_MHz": 0.175}, "Au": {"Vzz_1e21_V_per_m2": -2.5, "asymmetry": 0.64, "Vzz_axis": "at 57° to its shortest bond (to Cs)", "isotope": "197Au", "quadrupole_coupling_size_MHz": 33.0, "highest_NQR_line_MHz": 17.6}, "O": {"Vzz_1e21_V_per_m2": -0.53, "asymmetry": 0.29, "isotope": "17O", "quadrupole_coupling_size_MHz": 0.328, "highest_NQR_line_MHz": 0.097}, "Cl": {"Vzz_1e21_V_per_m2": 0.35, "asymmetry": 0.74, "isotope": "35Cl", "quadrupole_coupling_size_MHz": 0.693, "highest_NQR_line_MHz": 0.376}}}, "structure": {"cell": {"a": 8.492, "b": 13.739, "c": 8.532, "beta": 108.47}, "sites": [["Cs", "4i", 0.1982, 0, 0.2877], ["Cs", "8j", 0.2135, 0.1483, 0.71], ["Au", "4g", 0, 0.188, 0], ["O", "2c", 0, 0, 0.5], ["Cl", "4h", 0, 0.3402, 0.5]], "relaxed_in": "r²SCAN+rVV10", "starting_structure": "a calculated one from the Alexandria database"}, "ground_state": {"method": "r²SCAN+rVV10", "program": "dft", "energy_above_hull_meV_per_atom": 87, "magnetic_order": "none"}, "notes_on_the_results": {"notes": ["By Löwdin's projections in the DFT code, Au's d orbitals hold 9.83 electrons, and dxy + dx²−y² − (dxz + dyz)/2 − dz² is −0.01, with z along the axis of Vzz. These counts move charge from anions to cations, so they compare only between sites with like neighbours, and to about 0.03 electron. A positive imbalance makes Vzz more positive, but uneven p orbitals, which aren't counted, often outweigh it.", "The gradient at Au is less sure than the known error says. Those of linear gold(I) were 11 to 38% too small, and those of square-planar gold(III) up to 1.9 mm/s off, most of all where the measured one is near zero.", "Where the asymmetry is near 1, Vzz's sign and axis say little."]}, "run_times": {"this_property": ["r²SCAN+rVV10 single point with electric field gradients (11 atoms, 84 k-points): 41 s on 4 vCPUs (Intel Xeon).", "r²SCAN+rVV10 single point (11 atoms, 84 k-points): 18 s on 16 vCPUs (Intel Xeon).", "Together these used 7.5 vCPU-minutes."]}}